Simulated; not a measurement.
{"material": "amorphous Ge₂₈Sn₆Te₄₅Se₂₁", "nominal_atomic_percent": {"Ge": 28.0, "Se": 21.0, "Sn": 6.0, "Te": 45.0}, "how_its_cells_were_made": "A learned potential (a NEP) cooled 6 melts of about 100 atoms (starting temperature 1200 K) at 0.7 K/ps, under 0.3 GPa, and another, PET-MAD, annealed them. VASP, in r²SCAN+rVV10 without spin, then relaxed each glass's atoms and volume at 0 K. The melts were cooled under a load, which was chosen to bring six trial glasses near their measured densities. So fast a quench leaves more disorder than a real glass has, and the composition may really crystallise or unmix.", "cell": "Number 1 of 6. One cell's values scatter about the glass's.", "atoms_in_the_cell": {"Ge": 28, "Se": 21, "Sn": 6, "Te": 45}, "structure": {"method": "A learned potential's quench, last relaxed in r²SCAN+rVV10 by our DFT code.", "cubic_cell_side_angstrom": 14.844, "positions_angstrom": {"Ge": [[0.49, 0.22, 5.15], [5.8, 12.25, 6.22], [4.22, 5.01, 5.88], [10.46, 2.47, 3.75], [10.55, 8.27, 5.07], [13.34, 3.95, 11.02], [8.44, 13.85, 11.95], [12.09, 13.8, 2.81], [7.76, 3.85, 13.41], [0.22, 1.82, 13.57], [2.85, 10.64, 8.49], [4.95, 0.77, 13.41], [11.93, 10.35, 7.26], [9.63, 4.27, 10.36], [14.77, 6.46, 13.17], [9.57, 8.7, 8.98], [8.86, 7.75, 0.19], [11.81, 12.64, 10.03], [13.98, 13.96, 11.81], [10.59, 11.81, 13.91], [7.64, 5.96, 7.79], [7.37, 6.94, 11.5], [2.58, 7.88, 2.19], [13.49, 2.53, 5.97], [1.48, 1.63, 11.45], [1.73, 8.97, 11.09], [3.44, 12.73, 5.59], [8.66, 13.53, 8.27]], "Se": [[12.89, 9.0, 5.61], [9.47, 2.75, 12.17], [7.85, 3.83, 8.83], [13.43, 6.29, 11.22], [1.26, 14.24, 10.76], [13.01, 3.01, 13.19], [11.99, 9.31, 9.37], [8.19, 2.0, 3.41], [9.72, 6.49, 11.24], [6.11, 5.04, 12.25], [6.55, 5.68, 5.69], [13.42, 11.7, 11.58], [14.82, 1.05, 7.33], [0.87, 9.29, 8.86], [2.03, 5.38, 12.97], [12.23, 0.14, 10.58], [14.22, 14.52, 14.11], [11.67, 3.54, 9.37], [2.31, 12.86, 7.72], [0.43, 3.13, 9.89], [14.55, 2.05, 3.86]], "Sn": [[4.91, 14.33, 9.63], [10.48, 10.35, 2.48], [1.23, 5.87, 8.22], [8.39, 14.35, 1.59], [7.81, 4.7, 2.83], [0.84, 5.06, 4.07]], "Te": [[6.53, 2.18, 0.1], [14.68, 7.34, 2.21], [3.4, 3.84, 8.0], [11.33, 8.42, 0.36], [8.04, 7.95, 2.72], [7.39, 8.93, 13.18], [6.08, 13.23, 13.0], [2.9, 0.05, 4.3], [12.58, 11.93, 1.04], [9.33, 5.11, 0.19], [11.77, 1.32, 1.74], [6.87, 11.38, 3.86], [12.67, 12.81, 7.53], [10.2, 14.54, 13.72], [5.27, 1.21, 7.27], [2.69, 10.54, 4.28], [8.39, 11.34, 0.64], [7.37, 14.64, 6.1], [1.61, 11.57, 1.84], [6.53, 11.87, 8.72], [10.66, 5.05, 3.63], [10.15, 6.54, 7.34], [9.36, 10.31, 6.59], [1.85, 2.62, 0.58], [3.8, 10.99, 0.28], [3.62, 10.77, 10.98], [3.01, 6.64, 10.97], [11.12, 1.49, 6.06], [6.28, 7.69, 9.23], [3.12, 0.15, 0.33], [3.43, 8.3, 14.53], [2.49, 6.96, 5.66], [14.81, 9.04, 13.03], [4.02, 2.27, 11.4], [9.89, 13.26, 4.0], [13.7, 5.09, 6.3], [13.99, 12.91, 4.46], [5.6, 13.48, 2.61], [7.7, 0.6, 10.0], [5.51, 8.94, 3.1], [13.89, 5.28, 0.49], [4.03, 3.65, 3.65], [4.47, 9.64, 6.74], [9.46, 11.62, 10.92], [4.3, 5.8, 1.8]]}}, "density": {"method": "The volume that VASP's r²SCAN+rVV10 gave after the learned potential's quench.", "known_error": "It was about 4% under the measured density in 32 chalcogenide glasses and films.", "g_per_cm3": 5.15}, "thermal_conductivity": {"method": "Calculated by the harmonic theory of Allen and Feldman, in r²SCAN+rVV10 without spin, by our plane-wave PAW DFT code. That relaxed the cell's atoms again at its volume, to 0.003 eV/Å, and found its force constants by perturbation theory, at 300 eV and Γ. They were interpolated to 4×4×4 wavevectors, with the long-ranged forces of the Born charges. A mode's diffusivity sums its couplings to the others by the heat flux, and we gave that sum's delta function a Gaussian's standard deviation of 0.32 meV, which is four spacings of the lower half of the modes. The modes have Bose–Einstein statistics, and the structure is frozen at every temperature. Anharmonicity, the long free paths of sound waves, any electrons' heat and a film's interfaces are left out.", "known_error": "It usually reads low, and it failed its check on changes. For about 35 chalcogenide glasses and films at room temperature, it gave a median of about 0.75 of the measured value, and 0.6 to 1.15 for eight in ten. Most bulk selenides read about 0.7, as did Ge₂Sb₂Te₅, the best-measured film, while one laboratory's films and two Te-rich glasses mostly read high. It followed the changes among bulk Ge–Ga–Se glasses, but among like tellurides it did worse than assuming none. Other temperatures are unchecked, and many such glasses soften or crystallise below 600 K.", "at_300_k_w_per_m_k": 0.128, "along_x_y_and_z_at_300_k_w_per_m_k": [0.118, 0.129, 0.136], "by_temperature_w_per_m_k": {"100 K": 0.12, "150 K": 0.124, "200 K": 0.126, "250 K": 0.127, "300 K": 0.128, "400 K": 0.128, "500 K": 0.129, "600 K": 0.129}}, "dielectric_response": {"method": "Perturbation theory in r²SCAN+rVV10 by our DFT code, on one shifted k-point, with the ions' part from the harmonic modes at Γ. One soft mode can dominate that part in a cell.", "known_error": "These weren't checked against measurements, and defect levels in a quenched cell's gap can inflate them. In 99 chalcogenide cells the electronic constant was a median 6% above that of a method in VASP, and the static one 9%. In this cell, the program warned that the k-points may be too few for this response.", "electronic_dielectric_constant": 12.9, "static_dielectric_constant": 22.5, "mean_born_charges_e": {"Ge": 2.25, "Se": -1.71, "Sn": 2.98, "Te": -1.0}}, "run_times": ["r²SCAN+rVV10 relaxation, perturbation theory with a field and Allen–Feldman sums in our DFT code (100 atoms): 2,906 s on 16 vCPUs (AMD EPYC)."]}